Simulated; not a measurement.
{"formula": "Ag2Au2Zn3", "space_group": "C2/m", "property": "Mössbauer parameters", "of": {"nucleus": "197Au"}, "method": {"name": "r²SCAN", "program": "dft", "known_error": "Those of linear gold(I) were 11 to 38% too small, and those of square-planar gold(III) up to 1.9 mm/s off, most of all where the measured one is near zero."}, "notes": ["Spin–orbit coupling is left out, which can move the gradients at and beside Au. In our tests it moved some heavy elements' by next to nothing, and Bi's in Bi₂Se₃ by over half.", "Where the asymmetry is near 1, the signs and Vzz's axis say little."], "structure": {"cell": {"a": 9.106, "b": 3.945, "c": 6.282, "beta": 97.69}, "sites": [["Ag", "4i", 0.1405, 0, 0.4244], ["Au", "4i", 0.4225, 0, 0.249], ["Zn", "2a", 0, 0, 0], ["Zn", "4i", 0.2819, 0, 0.8455]], "relaxed_in": "r²SCAN", "starting_structure": "a calculated one from the Alexandria database"}, "values": {"sites": {"Au": {"isomer_shift_mm_per_s": null, "quadrupole_splitting_mm_per_s": 0.48, "Vzz_1e21_V_per_m2": 4.09, "asymmetry": 0.84, "Vzz_axis": "at 49° to its shortest bond (to Zn)"}}}, "ground_state": {"method": "r²SCAN", "program": "dft", "energy_above_hull_meV_per_atom": 25, "magnetic_order": "none"}, "notes_on_the_results": {"notes": ["The parameters are for atoms at rest. Velocities are for the γ ray of 77.3 keV. The splitting has the sign of eQVzz, for the ground level's tabulated quadrupole moment Q of +547 mb (Stone, IAEA, INDC(NDS)-0833, 2021).", "At Au the isomer shift comes out as +2.22 mm/s.", "By Löwdin's projections in the DFT code, Au's d orbitals hold 9.78 electrons, and dxy + dx²−y² − (dxz + dyz)/2 − dz² is −0.01, with z along the axis of Vzz. These counts move charge from anions to cations, so they compare only between sites with like neighbours, and to about 0.03 electron. A positive imbalance makes Vzz more positive, but uneven p orbitals, which aren't counted, often outweigh it.", "The isomer shift is against a source in Pt, from the density at the nucleus by a straight line that is fitted to the measured shifts of 12 sites. It misses those by nearly a fifth of their range, so the shift isn't given as a value."]}, "run_times": {"this_property": ["r²SCAN single point with electric field gradients (7 atoms, 3,750 k-points): 73 s on 16 vCPUs (Intel Xeon).", "r²SCAN single point with electric field gradients on a coarser k-mesh as a check (7 atoms, 1,620 k-points): 95 s on 4 vCPUs (Intel Xeon).", "r²SCAN single point (7 atoms, 784 k-points): 45 s on 4 vCPUs (AMD EPYC).", "Together these used 29 vCPU-minutes."]}}